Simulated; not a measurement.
{"formula": "Mg3ZrAg4", "space_group": "P4/mmm", "property": "plasma frequency and Fermi velocity", "method": {"name": "r²SCAN", "program": "The DFT code and BoltzTraP2 26.3.1", "known_error": "In our tests on 28 metals, its plasma frequencies missed the measured ones by 13% in the median and were mostly too high, most of all in the magnets Fe and FeSn, at 1.7 and 2.6 times the measured."}, "notes": ["BoltzTraP2 interpolated the bands from 360 irreducible k-points. The sums over the Fermi surface are at 300 K, without spin–orbit coupling. The plasma frequency is Drude's, unscreened. All electrons are taken to have one mean free path λ, which isn't calculated. Correlations that make electrons heavier are left out.", "These are the figures of the magnetic order that is given, and can change much with that order.", "The remaining notes are on the crystal's structure and ground state.", "r²SCAN can give a metal moments that are too large, or that the real one lacks, and can choose the wrong order."], "caution": "The crystal's structure or ground state is in some doubt; see the notes after the results.", "values": {"plasma_frequency_eV": 6.14, "rms_fermi_velocity_1e5_m_per_s": 8.36, "resistivity_times_mean_free_path_1e-16_ohm_m2": 11.3, "lowest_plasma_frequency_eV": 5.22, "highest_plasma_frequency_eV": 6.56, "resistivity_times_mean_free_path_along_best_axis_1e-16_ohm_m2": 9.84, "resistivity_times_mean_free_path_along_worst_axis_1e-16_ohm_m2": 16.0, "spin_polarisation_of_current_percent": -8}, "structure": {"cell": {"a": 3.241, "c": 14.111}, "sites": [["Mg", "1a", 0, 0, 0], ["Mg", "2g", 0, 0, 0.2425], ["Zr", "1b", 0, 0, 0.5], ["Ag", "2h", 0.5, 0.5, 0.1199], ["Ag", "2h", 0.5, 0.5, 0.3619]], "relaxed_in": "r²SCAN", "starting_structure": "a calculated one from the Alexandria database"}, "ground_state": {"method": "r²SCAN", "program": "dft", "energy_above_hull_meV_per_atom": 29, "magnetic_order": "ferromagnetic", "kind_of_order_is_decided_in_this_method": false}, "notes_on_the_results": {"notes": ["The plasma frequency is 6.56 eV in the ab plane and 5.22 along c, with a root mean square of 6.14.", "The resistivity times λ is 9.84 × 10⁻¹⁶ Ω m² in the ab plane and 16.0 along c, with a harmonic mean of 11.3.", "The mean plasma frequency is 4.18 eV for the majority spin and 4.51 eV for the minority spin, which add in squares. In these sums the two spins have 0.19 and 0.19 states per eV and atom, with root-mean-square velocities of 7.97 and 8.74 × 10⁵ m/s. With one relaxation time, the current's spin polarisation is 8%, in favour of the minority spin.", "The remaining notes are on the crystal's structure and ground state.", "The magnetic order is undecided, since the lowest states are too close to rank with confidence."]}, "run_times": {"this_property": ["r²SCAN single point with band energies, 5 runs (8 atoms, 576 k-points, spin-polarised): from 15 s (bands at 63 k-points) to 37 s (bands at 320 k-points) on 16 vCPUs, summing to 2.0 min.", "BoltzTraP2, band interpolation and Boltzmann transport, 3 runs (8 atoms, 13 bands): from 28 s (360 irreducible k-points) to 36 s (63 irreducible k-points) on 4 vCPUs (AMD EPYC), summing to 97 s.", "Together these used 38 vCPU-minutes."]}}